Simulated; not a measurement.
{"formula": "Sr3Al2NpO9", "space_group": "P-3m1", "property": "effective masses", "method": {"name": "r²SCAN without spin–orbit coupling or phonons, as the bare bands' conductivity masses, averaged over each edge's carriers at 300 K", "program": "The DFT code and BoltzTraP2 26.3.1", "known_error": "We have no test on magnets or on bands as narrow as its electrons', whose masses depend strongly on the functional, and whose real carriers often hop as small polarons."}, "notes": ["A carrier's mass is the harmonic mean over directions.", "The distance to the next band is the least at one k-point, among the states within 0.1 eV of the edge.", "The masses are averaged over magnetic domains.", "The moments are held in their order, which a real crystal may have lost at 300 K. Another order, even of nearly the same energy, can halve or double a heavy mass.", "In reality an actinide's 5f bands are much changed by spin–orbit coupling and by correlation, which are left out, so the figures for any edge that is made of them are only a rough guide.", "The remaining notes are on the crystal's structure and ground state.", "A partly filled 5f shell has several states in r²SCAN, and a calculation can end in one that is up to 0.1 eV per atom above the lowest, with another gap and another ranking of the magnetic orders.", "The ground state's moments on neptunium are the spins alone, without the orbital moments that spin–orbit coupling brings. The real moments on neptunium, and their order, may be quite different, or they may vanish.", "r²SCAN puts the filled 5f levels of neptunium too high and the empty ones too low, so the real gap may be much wider than r²SCAN's, as it was by 1.5 to 2 eV in our tests of three dioxides.", "With spin–orbit coupling a gap in r²SCAN is usually too narrow, so it needn't be nearer the real one than the gap without.", "r²SCAN can choose the wrong magnetic order, or give one to a crystal that really has none."], "values": {"electron_mass_mₑ": 25, "electron_masses_by_direction_mₑ": {"in the ab plane": 20, "along c": 50}, "electron_density_of_states_mass_mₑ": 22, "effective_density_of_conduction_states_at_300_K_per_cm3": 2.5e+21, "distance_to_the_next_conduction_band_of_its_spin_eV": 0.0, "hole_mass_mₑ": 2.0, "hole_masses_by_direction_mₑ": {"in the ab plane": 1.6, "along c": 4.0}, "hole_density_of_states_mass_mₑ": 1.9, "effective_density_of_valence_states_at_300_K_per_cm3": 6.6e+19, "distance_to_the_next_valence_band_of_its_spin_eV": 0.06}, "structure": {"cell": {"a": 5.526, "c": 6.896}, "sites": [["Sr", "1a", 0, 0, 0], ["Sr", "2d", "1/3", "2/3", 0.3018], ["Al", "2d", "1/3", "2/3", 0.8567], ["Np", "1b", 0, 0, 0.5], ["O", "3e", 0.5, 0, 0], ["O", "6i", 0.1725, 0.8275, 0.6759]], "relaxed_in": "r²SCAN", "starting_structure": "a calculated one from the Alexandria database"}, "ground_state": {"method": "r²SCAN", "program": "dft", "energy_above_hull_meV_per_atom": 39, "magnetic_order": "antiferromagnetic"}, "notes_on_the_results": {"notes": ["The magnetic cell is twice as large as the crystal's primitive cell. That folds the bands, so the next band can be the same one, brought from another wavevector."]}, "run_times": {"this_property": ["r²SCAN single point with band energies, 5 runs (30 atoms, 144 k-points, spin-polarised): from 26 s (bands at 40 k-points) to 84 s (bands at 320 k-points) on 16 vCPUs (AMD EPYC), summing to 5.5 min.", "BoltzTraP2, band interpolation and Boltzmann transport (30 atoms, 26 bands, 545 irreducible k-points): 11 s on 4 vCPUs (Intel Xeon).", "Together these used 89 vCPU-minutes."]}}